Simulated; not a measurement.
{"formula": "ZnF2", "space_group": "P4_2/mnm", "property": "a first look at the mean thermal expansion and, from orthorhombic up, each axis's", "method": {"name": "quasi-harmonic phonons in a learned potential, starting from the crystal as relaxed in r²SCAN", "program": "the learned potential PET-OMat", "settings": {"potential": "PET-OMat"}, "run_in": "PET-OMat", "by_quantity": ["bulk modulus: PET-OMat, Reuss's bound at 300 K, on a structure that the potential relaxed and DFT didn't", "Grüneisen parameter: PET-OMat, quasi-harmonic to first order, on a structure that the potential relaxed and DFT didn't, at 300 K", "heat capacity: PET-OMat, quasi-harmonic to first order, at constant pressure, on a structure that the potential relaxed and DFT didn't, at 300 K", "linear thermal expansion: PET-OMat, quasi-harmonic to first order, on a structure that the potential relaxed and DFT didn't, at 300 K; a mean over directions"], "in_general": "The potential, not DFT, relaxes the crystal, whose phonons are calculated with it pulled and pushed. Grüneisen's relation gives the expansion, at the volume of 0 K. A potential's phonons can change erratically with strain. Which axis expands most is often wrong. The potential gives the forces and stresses. Our own scripts relax the crystal and take its compliance and force constants by finite differences, phonopy interpolates those, and the scripts sum over the modes.", "caveats": ["This first-order formula was chosen here over the full quasi-harmonic one because it matched measured expansions better, and this crystal may have been among those compared."]}, "caution": "Some of these results are doubtful; see the notes after them.", "values": {"mean_linear_thermal_expansion_at_300_K_by_a_learned_potential_in_10⁻⁶/K": 11.4, "mean_linear_thermal_expansion_from_300_to_1000_K_by_a_learned_potential_in_10⁻⁶/K": null, "mean_Grüneisen_parameter_at_300_K_by_a_learned_potential": 1.03, "thermal_pressure_coefficient_at_300_K_by_a_learned_potential_in_MPa/K": 3.07, "Reuss_bulk_modulus_at_300_K_by_a_learned_potential_in_GPa": "86.3 (and 95.6 at 0 K without vibrations)", "heat_capacity_at_constant_pressure_at_300_K_by_a_learned_potential_in_J/(K·mol_of_atoms)": 22.3, "thermal_expansion_along_a_at_300_K_by_a_learned_potential_in_10⁻⁶/K": 19.4, "thermal_expansion_along_b_at_300_K_by_a_learned_potential_in_10⁻⁶/K": 19.4, "thermal_expansion_along_c_at_300_K_by_a_learned_potential_in_10⁻⁶/K": -4.7}, "structure": {"cell": {"a": 4.704, "c": 3.126}, "sites": [["Zn", "2a", 0, 0, 0], ["F", "4f", 0.3032, 0.3032, 0]], "relaxed_in": "r²SCAN", "starting_structure": "a measured one from the Crystallography Open Database"}, "notes_on_the_results": {"notes": ["Thermal expansion, quasi-harmonic to first order, in the learned potential PET-OMat, which learned PBE. The potential itself relaxed the crystal, to 12.23 Å³ per atom, and every value here is for that structure, which DFT didn't relax. The phonons are on a dense mesh, with the crystal pulled and pushed a little. The axes are those of its cell in P4_2/mnm, with a = 4.80 and c = 3.18 Å. The values along them are very unsure: the length of our pulls alone can part two equivalent directions by 10 × 10⁻⁶/K, as it did when hcp Zr was treated as orthorhombic. It leaves out electrons, spins, defects, melting and other changes of phase, and any anharmonicity beyond the modes' shift with strain.", "At 300 K the mean linear coefficient is 11.4 × 10⁻⁶/K: 19.4 across c and −4.7 along c. The mean coefficient is 3.7 at 100 K, 9.2 at 200 K, 12.3 at 400 K, 12.8 at 500 K and 13.2 at 700 K. By 1000 K its length along an axis has changed by over 1.7%, beyond which this first-order theory isn't trusted. At face value, and if the crystal stays solid, it gives an average of 13.0 from 300 to 1000 K, which isn't counted as a result. The modes and the stiffness are kept as at 0 K, so a real crystal's coefficient usually rises further when hot.", "At 300 K the coefficient is the mean Grüneisen parameter, 1.03, times the heat capacity, 2.97 J/(K cm³), over three times the bulk modulus, 90.2 GPa by Reuss's bound, all at the volume that zero-point motion gives at 0 K. The first two multiply to the thermal pressure coefficient, by which the pressure rises at fixed volume: 3.07 MPa/K.", "The lowest third of the modes, at 116 cm⁻¹ on average and with 50% of their kinetic energy on Zn, have a Grüneisen parameter of 0.02, and add 0.1 × 10⁻⁶/K to the mean coefficient. For the middle third (221 cm⁻¹, 60% on F) those are 1.43 and 5.4, and for the highest (371 cm⁻¹, 90% on F) 1.85 and 5.9.", "If the cell were held, the thermal pressure would grow by 3.20 across c and 2.19 along c, in MPa/K. The compliances that turn that into strain, at the volume of 0 K, are S₁₁ + S₁₂ = 8.67, S₁₃ = −3.81 and S₃₃ = 9.00 per TPa.", "Zero-point motion changes the static crystal's volume by +0.90%, and warming to 300 K by a further +0.55%. That takes the bulk modulus from the static crystal's 95.6 GPa to 86.3. The heat capacity at 300 K is 22.1 J/(K·mol of atoms) at constant volume, and 22.3 at constant pressure."], "on_the_method": {"caveats": ["The phonons are on a dense mesh, with the crystal pulled and pushed a little. The axes are those of its cell in P4_2/mnm, with a = 4.80 and c = 3.18 Å. The values along them are very unsure: the length of our pulls alone can part two equivalent directions by 10 × 10⁻⁶/K, as it did when hcp Zr was treated as orthorhombic. It leaves out electrons, spins, defects, melting and other changes of phase, and any anharmonicity beyond the modes' shift with strain."]}}, "run_times": {"this_calculation": ["The learned potential PET-OMat, relaxation (6 atoms): 22 s on 4 vCPUs (AMD EPYC).", "The learned potential PET-OMat, relaxation, and quasi-harmonic phonons in supercells (6-atom unit cell): 2.6 min on 4 vCPUs (AMD EPYC).", "Together these used 12 vCPU-minutes."]}}